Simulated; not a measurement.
{"formula": "CaAuGa5", "space_group": "P4/mmm", "property": "Mössbauer parameters", "of": {"nucleus": "197Au"}, "method": {"name": "r²SCAN", "program": "dft", "known_error": "Those of linear gold(I) were 11 to 38% too small, and those of square-planar gold(III) up to 1.9 mm/s off, most of all where the measured one is near zero."}, "notes": ["Spin–orbit coupling is left out, which can move the gradients at and beside Au. In our tests it moved some heavy elements' by next to nothing, and Bi's in Bi₂Se₃ by over half.", "The line was fitted to shifts from −1.47 to +2.45 mm/s, so one outside that range may be further off."], "structure": {"cell": {"a": 4.45, "c": 6.867}, "sites": [["Ca", "1a", 0, 0, 0], ["Au", "1b", 0, 0, 0.5], ["Ga", "1c", 0.5, 0.5, 0], ["Ga", "4i", 0, 0.5, 0.2893]], "relaxed_in": "r²SCAN", "starting_structure": "a calculated one from the Alexandria database"}, "values": {"sites": {"Au": {"isomer_shift_mm_per_s": null, "quadrupole_splitting_mm_per_s": 0.27, "Vzz_1e21_V_per_m2": 2.51, "asymmetry": 0, "Vzz_axis": "along c"}}}, "ground_state": {"method": "r²SCAN", "program": "dft", "energy_above_hull_meV_per_atom": 142, "magnetic_order": "none"}, "notes_on_the_results": {"notes": ["The parameters are for atoms at rest. Velocities are for the γ ray of 77.3 keV. The splitting has the sign of eQVzz, for the ground level's tabulated quadrupole moment Q of +547 mb (Stone, IAEA, INDC(NDS)-0833, 2021).", "At Au the isomer shift comes out as +3.36 mm/s.", "At Au, a coarser mesh of k-points changes the quadrupole splitting by 0.05 mm/s.", "By Löwdin's projections in the DFT code, Au's d orbitals hold 9.47 electrons, and dxy + dx²−y² − (dxz + dyz)/2 − dz² is −0.02, with z along the axis of Vzz. These counts move charge from anions to cations, so they compare only between sites with like neighbours, and to about 0.03 electron. A positive imbalance makes Vzz more positive, but uneven p orbitals, which aren't counted, often outweigh it.", "The isomer shift is against a source in Pt, from the density at the nucleus by a straight line that is fitted to the measured shifts of 12 sites. It misses those by nearly a fifth of their range, so the shift isn't given as a value."]}, "run_times": {"this_property": ["r²SCAN single point with electric field gradients (7 atoms, 2,916 k-points): 37 s on 4 vCPUs (Intel Xeon).", "r²SCAN single point with electric field gradients on a coarser k-mesh as a check (7 atoms, 1,372 k-points): 19 s on 4 vCPUs (Intel Xeon).", "r²SCAN single point (7 atoms, 640 k-points): 21 s on 4 vCPUs (Intel Xeon).", "Together these used 5.1 vCPU-minutes."]}}